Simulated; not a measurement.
{"material": "monolayer InSe on MoSi₂(110)", "family": "contacts to monolayer semiconductors", "design": {"channel": "InSe", "contact": "MoSi2", "face": null}, "system": "monolayer InSe on MoSi₂(110)", "channel": "InSe", "contact": "MoSi₂", "contact_structure": "C11b", "contact_face": "(110)", "method": "One unstrained sheet on a slab of the contact, relaxed in r²SCAN+rVV10 by our DFT code, with 0.1 eV of Gaussian smearing, from a structure that the learned potential PET-MAD had chosen and relaxed. The free sheet's HSE06 band edges, with spin–orbit shifts from r²SCAN in VASP, are placed by the electrostatic potential at the sheet's innermost atoms. The values are the cells' weighted mean.", "check_against_measurements": {"summary": "Against published spectra of 18 monolayers on clean conductors (such as those of Bruix et al.), hole barriers were 0.20 eV off (root mean square, and 0.64 at worst), and the change from one channel to another 0.13 eV off, while three monolayer transistors' electron barriers (Xing et al. and Liu et al.) were 0.16 to 0.63 eV under the calculated ones. The change from one contact to another is much less sure: in those spectra it was 0.23 eV off, no better than predicting no change (0.20), and in devices, mostly of thicker flakes that were calculated as one sheet, it was 0.34 eV off against 0.42, a gain that rests on one laboratory's series, with only 5 of 14 large calculated changes measured at half their size or more. One more measured contact gave no result, as its relaxation didn't settle. A later comparison, with one spectrum each of MoSSe, WSSe, PtTe₂, phosphorene, arsenene and PbI₂ (such as that of Sakano et al.), was worse: their hole barriers were 0.38 eV off (0.73 for phosphorene), and a change of channel 0.41 eV, against 0.73 for predicting none. Beyond those, only the dichalcogenides of Mo and W, PtSe₂, InSe and GaSe were compared. The other properties, the metallic compounds and most of the other contacts weren't.", "properties": {"electron barrier": {"bar": "missed, with an error of 0.23 eV in a change of contact in spectra, against 0.20 for predicting no change, though it met the bar in devices and, over all the spectra, for a change of channel", "least_change_taken_as_resolved": "0.45 eV"}, "hole barrier": {"bar": "missed, with an error of 0.23 eV in a change of contact in spectra, against 0.20 for predicting no change, though it met the bar in devices and, over all the spectra, for a change of channel", "least_change_taken_as_resolved": "0.45 eV"}}, "failed": {"a barrier's change between two contacts, against spectra": "an error in a change of 0.23 eV, against a bar of 0.40 and 0.20 for predicting no change, though it beat that against devices"}}, "limits": "This is an ideal, clean and static contact to an undoped sheet, unlike a metal that is evaporated straight onto one. The free sheet's edges are moved rigidly, which leaves out the contact's screening of the gap and the mixing of their states. Barriers read from transistors can be far lower. Only pure Fe, Co and Ni have spin, and no charge density wave is looked for, though a contact's free top layer can relax into one. The sheet can shift one thin slab's work function by up to about 0.3 eV.", "caution": "Some of these results are doubtful; see the notes after them.", "definitions": "The electron barrier is the sheet's conduction edge less the Fermi level, and the hole barrier the Fermi level less its valence edge. The spacing is between the two facing planes of atoms. The work of separation parts the two without letting either relax.", "free_sheet": {"structure": "GaSe type", "lattice_A": [4.007, 4.007], "ionisation_energy_eV": 6.473, "electron_affinity_eV": 4.061}, "values": {"electron_barrier_eV": 0.232, "hole_barrier_eV": 2.18, "work_function_of_slab_underside_eV": 4.141, "vacuum_level_change_on_adding_sheet_eV": 0.232, "rigid_work_of_separation_J_per_m2": 0.758, "spacing_between_outer_planes_A": 2.691}, "cells": [{"contact_thickness": "4 planes", "contact_strains": [0.0076, 0.0051], "area_A2": 125.15, "weight": 0.5, "values": {"electron_barrier_eV": 0.222, "hole_barrier_eV": 2.19, "work_function_of_slab_underside_eV": 4.159, "vacuum_level_change_on_adding_sheet_eV": 0.201, "rigid_work_of_separation_J_per_m2": 0.729, "spacing_between_outer_planes_A": 2.701}, "largest_force_eV_per_A": 0.012, "structure_from_learned_potential": {"cell_A": [[12.021, 0.0, 0.0], [-6.011, 10.411, 0.0], [0.0, 0.0, 28.806]], "symbols": ["In", "In", "Se", "Se", "In", "In", "Se", "Se", "In", "In", "Se", "Se", "In", "In", "Se", "Se", "In", "In", "Se", "Se", "In", "In", "Se", "Se", "In", "In", "Se", "Se", "In", "In", "Se", "Se", "In", "In", "Se", "Se", "Mo", "Mo", "Mo", "Mo", "Mo", "Mo", "Mo", "Si", "Si", "Si", "Si", "Si", "Si", "Si", "Si", "Si", "Si", "Si", "Si", "Si", "Si", "Mo", "Mo", "Mo", "Mo", "Mo", "Mo", "Mo", "Si", "Si", "Si", "Si", "Si", "Si", "Si", "Si", "Si", "Si", "Si", "Si", "Si", "Si", "Mo", "Mo", "Mo", "Mo", "Mo", "Mo", "Mo", "Si", "Si", "Si", "Si", "Si", "Si", "Si", "Si", "Si", "Si", "Si", "Si", "Si", "Si", "Mo", "Mo", "Mo", "Mo", "Mo", "Mo", "Mo", "Si", "Si", "Si", "Si", "Si", "Si", "Si", "Si", "Si", "Si", "Si", "Si", "Si", "Si"], "positions_A": [[3.087, 7.108, 20.399], [2.969, 6.856, 17.568], [3.076, 9.373, 21.786], [2.701, 9.163, 16.246], [1.181, 10.691, 20.505], [1.147, 10.777, 17.705], [1.203, 13.002, 21.775], [1.629, 13.059, 16.247], [-0.8, 14.052, 20.389], [-0.539, 14.006, 17.556], [-0.862, 16.394, 21.62], [-0.847, 16.363, 16.309], [7.154, 7.218, 20.413], [7.055, 7.373, 17.574], [7.069, 9.47, 21.806], [6.815, 9.716, 16.262], [5.049, 10.54, 20.464], [4.693, 10.481, 17.665], [5.146, 12.925, 21.626], [5.175, 12.855, 16.607], [3.146, 14.218, 20.449], [3.377, 14.496, 17.646], [3.117, 16.499, 21.788], [3.192, 16.892, 16.263], [11.215, 7.086, 20.518], [11.36, 7.067, 17.72], [11.169, 9.464, 21.683], [11.155, 9.463, 16.618], [9.078, 10.607, 20.528], [8.997, 10.502, 17.735], [9.271, 12.913, 21.792], [9.601, 12.644, 16.254], [7.268, 14.029, 20.473], [7.45, 13.665, 17.684], [7.189, 16.32, 21.797], [7.064, 15.88, 16.268], [0.052, -0.042, 13.709], [4.244, 1.53, 13.717], [0.861, 4.514, 13.704], [-2.581, 7.381, 13.714], [8.536, 2.952, 13.704], [5.152, 5.946, 13.726], [1.771, 8.939, 13.711], [6.909, 7.887, 13.691], [-0.845, 9.38, 13.907], [1.664, 1.985, 13.693], [-1.721, 4.887, 13.723], [9.522, 0.518, 13.693], [5.967, 3.454, 13.671], [2.605, 6.462, 13.667], [7.698, 5.438, 13.684], [0.009, 7.011, 13.711], [-3.374, 9.913, 13.684], [-0.87, 2.516, 13.868], [4.346, 8.447, 13.687], [6.796, 0.971, 13.683], [3.394, 4.02, 13.71], [3.864, 9.667, 11.486], [2.147, 0.744, 11.486], [-1.288, 3.718, 11.486], [7.299, 6.693, 11.486], [6.44, 2.231, 11.486], [3.005, 5.205, 11.486], [-0.429, 8.18, 11.486], [4.728, 7.174, 11.506], [-3.0, 8.662, 11.506], [-0.424, 1.225, 11.506], [8.162, 4.2, 11.506], [1.293, 10.149, 11.506], [3.869, 2.712, 11.506], [0.434, 5.687, 11.506], [5.576, 4.724, 11.506], [-2.152, 6.211, 11.506], [6.435, 9.186, 11.506], [9.011, 1.749, 11.506], [2.142, 7.698, 11.506], [4.718, 0.262, 11.506], [1.283, 3.237, 11.506], [1.717, 8.924, 9.262], [0.0, 0.0, 9.262], [8.587, 2.974, 9.262], [5.152, 5.949, 9.262], [4.293, 1.487, 9.262], [0.859, 4.462, 9.262], [-2.576, 7.436, 9.262], [2.581, 6.431, 9.224], [6.874, 7.918, 9.224], [9.45, 0.482, 9.224], [6.016, 3.456, 9.224], [-0.854, 9.405, 9.224], [1.722, 1.969, 9.224], [-1.712, 4.943, 9.224], [3.43, 3.98, 9.224], [7.723, 5.468, 9.224], [4.288, 8.442, 9.224], [6.864, 1.006, 9.224], [-0.005, 6.955, 9.224], [-3.44, 9.929, 9.224], [-0.864, 2.493, 9.224], [-0.429, 8.18, 7.079], [3.864, 9.667, 7.079], [6.44, 2.231, 7.079], [3.005, 5.205, 7.079], [2.147, 0.744, 7.079], [-1.288, 3.718, 7.079], [7.299, 6.693, 7.079], [0.434, 5.687, 7.0], [4.728, 7.174, 7.0], [1.293, 10.149, 7.0], [3.869, 2.712, 7.0], [-3.0, 8.662, 7.0], [-0.424, 1.225, 7.0], [8.162, 4.2, 7.0], [1.283, 3.237, 7.0], [5.576, 4.724, 7.0], [2.142, 7.698, 7.0], [4.718, 0.262, 7.0], [-2.152, 6.211, 7.0], [6.435, 9.186, 7.0], [9.011, 1.749, 7.0]]}, "structure_after_dft": {"cell_A": [[12.021, 0.0, 0.0], [-6.011, 10.411, 0.0], [0.0, 0.0, 28.806]], "symbols": ["In", "In", "Se", "Se", "In", "In", "Se", "Se", "In", "In", "Se", "Se", "In", "In", "Se", "Se", "In", "In", "Se", "Se", "In", "In", "Se", "Se", "In", "In", "Se", "Se", "In", "In", "Se", "Se", "In", "In", "Se", "Se", "Mo", "Mo", "Mo", "Mo", "Mo", "Mo", "Mo", "Si", "Si", "Si", "Si", "Si", "Si", "Si", "Si", "Si", "Si", "Si", "Si", "Si", "Si", "Mo", "Mo", "Mo", "Mo", "Mo", "Mo", "Mo", "Si", "Si", "Si", "Si", "Si", "Si", "Si", "Si", "Si", "Si", "Si", "Si", "Si", "Si", "Mo", "Mo", "Mo", "Mo", "Mo", "Mo", "Mo", "Si", "Si", "Si", "Si", "Si", "Si", "Si", "Si", "Si", "Si", "Si", "Si", "Si", "Si", "Mo", "Mo", "Mo", "Mo", "Mo", "Mo", "Mo", "Si", "Si", "Si", "Si", "Si", "Si", "Si", "Si", "Si", "Si", "Si", "Si", "Si", "Si"], "positions_A": [[3.098, 7.087, 20.47], [2.994, 6.892, 17.656], [3.082, 9.376, 21.808], [2.714, 9.187, 16.339], [1.153, 10.673, 20.565], [1.103, 10.738, 17.772], [1.244, 13.001, 21.791], [1.562, 13.037, 16.362], [-0.765, 14.066, 20.452], [-0.584, 14.037, 17.636], [-0.852, 16.392, 21.699], [-0.863, 16.374, 16.367], [7.151, 7.199, 20.467], [7.043, 7.324, 17.657], [7.078, 9.467, 21.812], [6.86, 9.675, 16.384], [5.048, 10.552, 20.499], [4.718, 10.513, 17.706], [5.176, 12.906, 21.702], [5.162, 12.855, 16.534], [3.218, 14.195, 20.485], [3.372, 14.429, 17.691], [3.141, 16.486, 21.791], [3.154, 16.828, 16.346], [11.231, 7.136, 20.565], [11.29, 7.075, 17.777], [11.171, 9.468, 21.799], [11.139, 9.445, 16.578], [9.115, 10.581, 20.565], [9.034, 10.523, 17.777], [9.274, 12.912, 21.782], [9.582, 12.679, 16.323], [7.251, 14.014, 20.487], [7.399, 13.672, 17.7], [7.177, 16.306, 21.818], [7.055, 15.966, 16.398], [0.05, -0.033, 13.678], [4.242, 1.527, 13.688], [0.86, 4.521, 13.678], [-2.588, 7.376, 13.689], [8.529, 2.948, 13.686], [5.152, 5.951, 13.698], [1.779, 8.943, 13.698], [6.912, 7.888, 13.687], [-0.843, 9.357, 13.884], [1.674, 1.989, 13.678], [-1.737, 4.884, 13.706], [9.53, 0.51, 13.682], [5.966, 3.439, 13.668], [2.594, 6.446, 13.669], [7.703, 5.441, 13.67], [0.016, 7.014, 13.707], [-3.389, 9.912, 13.677], [-0.876, 2.535, 13.862], [4.346, 8.465, 13.67], [6.784, 0.974, 13.68], [3.382, 4.016, 13.69], [3.864, 9.667, 11.466], [2.147, 0.744, 11.466], [-1.288, 3.718, 11.466], [7.299, 6.693, 11.466], [6.44, 2.231, 11.466], [3.005, 5.205, 11.466], [-0.429, 8.18, 11.466], [4.728, 7.174, 11.494], [-3.0, 8.662, 11.494], [-0.424, 1.225, 11.494], [8.162, 4.2, 11.494], [1.293, 10.149, 11.494], [3.869, 2.712, 11.494], [0.434, 5.687, 11.494], [5.576, 4.724, 11.494], [-2.152, 6.211, 11.494], [6.435, 9.186, 11.494], [9.011, 1.749, 11.494], [2.142, 7.698, 11.494], [4.718, 0.262, 11.494], [1.283, 3.237, 11.494], [1.717, 8.924, 9.238], [0.0, 0.0, 9.238], [8.587, 2.974, 9.238], [5.152, 5.949, 9.238], [4.293, 1.487, 9.238], [0.859, 4.462, 9.238], [-2.576, 7.436, 9.238], [2.581, 6.431, 9.203], [6.874, 7.918, 9.203], [9.45, 0.482, 9.203], [6.016, 3.456, 9.203], [-0.854, 9.405, 9.203], [1.722, 1.969, 9.203], [-1.712, 4.943, 9.203], [3.43, 3.98, 9.203], [7.723, 5.468, 9.203], [4.288, 8.442, 9.203], [6.864, 1.006, 9.203], [-0.005, 6.955, 9.203], [-3.44, 9.929, 9.203], [-0.864, 2.493, 9.203], [-0.429, 8.18, 7.054], [3.864, 9.667, 7.054], [6.44, 2.231, 7.054], [3.005, 5.205, 7.054], [2.147, 0.744, 7.054], [-1.288, 3.718, 7.054], [7.299, 6.693, 7.054], [0.434, 5.687, 6.984], [4.728, 7.174, 6.984], [1.293, 10.149, 6.984], [3.869, 2.712, 6.984], [-3.0, 8.662, 6.984], [-0.424, 1.225, 6.984], [8.162, 4.2, 6.984], [1.283, 3.237, 6.984], [5.576, 4.724, 6.984], [2.142, 7.698, 6.984], [4.718, 0.262, 6.984], [-2.152, 6.211, 6.984], [6.435, 9.186, 6.984], [9.011, 1.749, 6.984]]}}, {"contact_thickness": "5 planes", "contact_strains": [0.0076, 0.0051], "area_A2": 125.15, "weight": 0.5, "values": {"electron_barrier_eV": 0.242, "hole_barrier_eV": 2.17, "work_function_of_slab_underside_eV": 4.123, "vacuum_level_change_on_adding_sheet_eV": 0.263, "rigid_work_of_separation_J_per_m2": 0.787, "spacing_between_outer_planes_A": 2.682}, "largest_force_eV_per_A": 0.017, "structure_from_learned_potential": {"cell_A": [[12.021, 0.0, 0.0], [-6.011, 10.411, 0.0], [0.0, 0.0, 31.072]], "symbols": ["In", "In", "Se", "Se", "In", "In", "Se", "Se", "In", "In", "Se", "Se", "In", "In", "Se", "Se", "In", "In", "Se", "Se", "In", "In", "Se", "Se", "In", "In", "Se", "Se", "In", "In", "Se", "Se", "In", "In", "Se", "Se", "Mo", "Mo", "Mo", "Mo", "Mo", "Mo", "Mo", "Si", "Si", "Si", "Si", "Si", "Si", "Si", "Si", "Si", "Si", "Si", "Si", "Si", "Si", "Mo", "Mo", "Mo", "Mo", "Mo", "Mo", "Mo", "Si", "Si", "Si", "Si", "Si", "Si", "Si", "Si", "Si", "Si", "Si", "Si", "Si", "Si", "Mo", "Mo", "Mo", "Mo", "Mo", "Mo", "Mo", "Si", "Si", "Si", "Si", "Si", "Si", "Si", "Si", "Si", "Si", "Si", "Si", "Si", "Si", "Mo", "Mo", "Mo", "Mo", "Mo", "Mo", "Mo", "Si", "Si", "Si", "Si", "Si", "Si", "Si", "Si", "Si", "Si", "Si", "Si", "Si", "Si", "Mo", "Mo", "Mo", "Mo", "Mo", "Mo", "Mo", "Si", "Si", "Si", "Si", "Si", "Si", "Si", "Si", "Si", "Si", "Si", "Si", "Si", "Si"], "positions_A": [[5.216, 3.637, 22.658], [5.474, 3.594, 19.823], [5.153, 5.98, 23.887], [5.162, 5.95, 18.573], [3.09, 7.104, 22.667], [2.965, 6.848, 19.835], [3.079, 9.37, 24.053], [2.691, 9.156, 18.512], [1.183, 10.687, 22.776], [1.149, 10.78, 19.974], [1.207, 12.998, 24.045], [1.634, 13.062, 18.514], [9.161, 3.802, 22.718], [9.39, 4.09, 19.915], [9.131, 6.085, 24.055], [9.202, 6.486, 18.528], [7.158, 7.214, 22.68], [7.051, 7.373, 19.84], [7.073, 9.467, 24.072], [6.806, 9.715, 18.524], [5.052, 10.537, 22.73], [4.682, 10.476, 19.932], [5.15, 12.921, 23.895], [5.173, 12.851, 18.876], [13.28, 3.615, 22.738], [13.464, 3.244, 19.948], [13.203, 5.905, 24.064], [13.07, 5.46, 18.534], [11.219, 7.083, 22.787], [11.36, 7.065, 19.988], [11.17, 9.461, 23.953], [11.155, 9.464, 18.89], [9.081, 10.602, 22.791], [8.99, 10.499, 19.998], [9.273, 12.909, 24.056], [9.607, 12.64, 18.516], [0.051, -0.043, 15.972], [4.244, 1.531, 15.98], [0.86, 4.514, 15.968], [-2.582, 7.381, 15.977], [8.536, 2.952, 15.968], [5.152, 5.946, 15.987], [1.77, 8.939, 15.975], [6.91, 7.887, 15.963], [-0.844, 9.379, 16.194], [1.664, 1.985, 15.965], [-1.722, 4.886, 15.996], [9.521, 0.518, 15.965], [5.967, 3.454, 15.942], [2.605, 6.463, 15.939], [7.699, 5.438, 15.956], [0.008, 7.012, 15.984], [-3.373, 9.913, 15.954], [-0.871, 2.518, 16.154], [4.345, 8.447, 15.959], [6.796, 0.971, 15.955], [3.393, 4.021, 15.983], [3.864, 9.667, 13.747], [2.147, 0.744, 13.747], [-1.288, 3.718, 13.747], [7.299, 6.693, 13.747], [6.44, 2.231, 13.747], [3.005, 5.205, 13.747], [-0.429, 8.18, 13.747], [4.728, 7.174, 13.771], [-3.0, 8.662, 13.771], [-0.424, 1.225, 13.771], [8.162, 4.2, 13.771], [1.293, 10.149, 13.771], [3.869, 2.712, 13.771], [0.434, 5.687, 13.771], [5.576, 4.724, 13.771], [-2.152, 6.211, 13.771], [6.435, 9.186, 13.771], [9.011, 1.749, 13.771], [2.142, 7.698, 13.771], [4.718, 0.262, 13.771], [1.283, 3.237, 13.771], [1.717, 8.924, 11.508], [0.0, 0.0, 11.508], [8.587, 2.974, 11.508], [5.152, 5.949, 11.508], [4.293, 1.487, 11.508], [0.859, 4.462, 11.508], [-2.576, 7.436, 11.508], [2.581, 6.431, 11.499], [6.874, 7.918, 11.499], [9.45, 0.482, 11.499], [6.016, 3.456, 11.499], [-0.854, 9.405, 11.499], [1.722, 1.969, 11.499], [-1.712, 4.943, 11.499], [3.43, 3.98, 11.499], [7.723, 5.468, 11.499], [4.288, 8.442, 11.499], [6.864, 1.006, 11.499], [-0.005, 6.955, 11.499], [-3.44, 9.929, 11.499], [-0.864, 2.493, 11.499], [-0.429, 8.18, 9.27], [3.864, 9.667, 9.27], [6.44, 2.231, 9.27], [3.005, 5.205, 9.27], [2.147, 0.744, 9.27], [-1.288, 3.718, 9.27], [7.299, 6.693, 9.27], [0.434, 5.687, 9.233], [4.728, 7.174, 9.233], [1.293, 10.149, 9.233], [3.869, 2.712, 9.233], [-3.0, 8.662, 9.233], [-0.424, 1.225, 9.233], [8.162, 4.2, 9.233], [1.283, 3.237, 9.233], [5.576, 4.724, 9.233], [2.142, 7.698, 9.233], [4.718, 0.262, 9.233], [-2.152, 6.211, 9.233], [6.435, 9.186, 9.233], [9.011, 1.749, 9.233], [-2.576, 7.436, 7.088], [1.717, 8.924, 7.088], [4.293, 1.487, 7.088], [0.859, 4.462, 7.088], [0.0, 0.0, 7.088], [8.587, 2.974, 7.088], [5.152, 5.949, 7.088], [-1.712, 4.943, 7.0], [2.581, 6.431, 7.0], [-0.854, 9.405, 7.0], [1.722, 1.969, 7.0], [6.874, 7.918, 7.0], [9.45, 0.482, 7.0], [6.016, 3.456, 7.0], [-0.864, 2.493, 7.0], [3.43, 3.98, 7.0], [-0.005, 6.955, 7.0], [-3.44, 9.929, 7.0], [7.723, 5.468, 7.0], [4.288, 8.442, 7.0], [6.864, 1.006, 7.0]]}, "structure_after_dft": {"cell_A": [[12.021, 0.0, 0.0], [-6.011, 10.411, 0.0], [0.0, 0.0, 31.072]], "symbols": ["In", "In", "Se", "Se", "In", "In", "Se", "Se", "In", "In", "Se", "Se", "In", "In", "Se", "Se", "In", "In", "Se", "Se", "In", "In", "Se", "Se", "In", "In", "Se", "Se", "In", "In", "Se", "Se", "In", "In", "Se", "Se", "Mo", "Mo", "Mo", "Mo", "Mo", "Mo", "Mo", "Si", "Si", "Si", "Si", "Si", "Si", "Si", "Si", "Si", "Si", "Si", "Si", "Si", "Si", "Mo", "Mo", "Mo", "Mo", "Mo", "Mo", "Mo", "Si", "Si", "Si", "Si", "Si", "Si", "Si", "Si", "Si", "Si", "Si", "Si", "Si", "Si", "Mo", "Mo", "Mo", "Mo", "Mo", "Mo", "Mo", "Si", "Si", "Si", "Si", "Si", "Si", "Si", "Si", "Si", "Si", "Si", "Si", "Si", "Si", "Mo", "Mo", "Mo", "Mo", "Mo", "Mo", "Mo", "Si", "Si", "Si", "Si", "Si", "Si", "Si", "Si", "Si", "Si", "Si", "Si", "Si", "Si", "Mo", "Mo", "Mo", "Mo", "Mo", "Mo", "Mo", "Si", "Si", "Si", "Si", "Si", "Si", "Si", "Si", "Si", "Si", "Si", "Si", "Si", "Si"], "positions_A": [[5.249, 3.638, 22.709], [5.447, 3.627, 19.894], [5.162, 5.97, 23.945], [5.149, 5.964, 18.629], [3.097, 7.073, 22.724], [2.986, 6.883, 19.909], [3.086, 9.364, 24.052], [2.691, 9.165, 18.582], [1.155, 10.662, 22.814], [1.116, 10.751, 20.021], [1.244, 12.985, 24.05], [1.589, 13.05, 18.622], [9.227, 3.76, 22.729], [9.416, 4.055, 19.935], [9.154, 6.057, 24.035], [9.162, 6.464, 18.586], [7.157, 7.191, 22.72], [7.036, 7.345, 19.908], [7.087, 9.453, 24.075], [6.834, 9.697, 18.643], [5.063, 10.54, 22.751], [4.675, 10.53, 19.961], [5.175, 12.892, 23.96], [5.173, 12.859, 18.781], [13.256, 3.592, 22.743], [13.426, 3.241, 19.955], [13.186, 5.886, 24.07], [13.064, 5.535, 18.653], [11.23, 7.121, 22.812], [11.299, 7.082, 20.021], [11.173, 9.454, 24.045], [11.137, 9.459, 18.835], [9.115, 10.569, 22.819], [9.019, 10.531, 20.027], [9.272, 12.9, 24.033], [9.61, 12.676, 18.572], [0.049, -0.034, 15.947], [4.244, 1.529, 15.954], [0.861, 4.52, 15.944], [-2.59, 7.378, 15.954], [8.53, 2.948, 15.952], [5.15, 5.95, 15.962], [1.778, 8.942, 15.963], [6.909, 7.89, 15.958], [-0.844, 9.359, 16.187], [1.674, 1.99, 15.95], [-1.734, 4.885, 15.978], [9.527, 0.512, 15.954], [5.969, 3.44, 15.942], [2.592, 6.448, 15.94], [7.705, 5.44, 15.94], [0.011, 7.013, 15.98], [-3.387, 9.913, 15.949], [-0.874, 2.533, 16.154], [4.342, 8.462, 15.941], [6.787, 0.973, 15.952], [3.385, 4.013, 15.959], [3.864, 9.667, 13.733], [2.147, 0.744, 13.733], [-1.288, 3.718, 13.733], [7.299, 6.693, 13.733], [6.44, 2.231, 13.733], [3.005, 5.205, 13.733], [-0.429, 8.18, 13.733], [4.728, 7.174, 13.763], [-3.0, 8.662, 13.763], [-0.424, 1.225, 13.763], [8.162, 4.2, 13.763], [1.293, 10.149, 13.763], [3.869, 2.712, 13.763], [0.434, 5.687, 13.763], [5.576, 4.724, 13.763], [-2.152, 6.211, 13.763], [6.435, 9.186, 13.763], [9.011, 1.749, 13.763], [2.142, 7.698, 13.763], [4.718, 0.262, 13.763], [1.283, 3.237, 13.763], [1.717, 8.924, 11.495], [0.0, 0.0, 11.495], [8.587, 2.974, 11.495], [5.152, 5.949, 11.495], [4.293, 1.487, 11.495], [0.859, 4.462, 11.495], [-2.576, 7.436, 11.495], [2.581, 6.431, 11.492], [6.874, 7.918, 11.492], [9.45, 0.482, 11.492], [6.016, 3.456, 11.492], [-0.854, 9.405, 11.492], [1.722, 1.969, 11.492], [-1.712, 4.943, 11.492], [3.43, 3.98, 11.492], [7.723, 5.468, 11.492], [4.288, 8.442, 11.492], [6.864, 1.006, 11.492], [-0.005, 6.955, 11.492], [-3.44, 9.929, 11.492], [-0.864, 2.493, 11.492], [-0.429, 8.18, 9.255], [3.864, 9.667, 9.255], [6.44, 2.231, 9.255], [3.005, 5.205, 9.255], [2.147, 0.744, 9.255], [-1.288, 3.718, 9.255], [7.299, 6.693, 9.255], [0.434, 5.687, 9.222], [4.728, 7.174, 9.222], [1.293, 10.149, 9.222], [3.869, 2.712, 9.222], [-3.0, 8.662, 9.222], [-0.424, 1.225, 9.222], [8.162, 4.2, 9.222], [1.283, 3.237, 9.222], [5.576, 4.724, 9.222], [2.142, 7.698, 9.222], [4.718, 0.262, 9.222], [-2.152, 6.211, 9.222], [6.435, 9.186, 9.222], [9.011, 1.749, 9.222], [-2.576, 7.436, 7.077], [1.717, 8.924, 7.077], [4.293, 1.487, 7.077], [0.859, 4.462, 7.077], [0.0, 0.0, 7.077], [8.587, 2.974, 7.077], [5.152, 5.949, 7.077], [-1.712, 4.943, 6.997], [2.581, 6.431, 6.997], [-0.854, 9.405, 6.997], [1.722, 1.969, 6.997], [6.874, 7.918, 6.997], [9.45, 0.482, 6.997], [6.016, 3.456, 6.997], [-0.864, 2.493, 6.997], [3.43, 3.98, 6.997], [-0.005, 6.955, 6.997], [-3.44, 9.929, 6.997], [7.723, 5.468, 6.997], [4.288, 8.442, 6.997], [6.864, 1.006, 6.997]]}}], "notes_on_the_results": {"notes": ["in the slab's own method the sheet's conduction edge lies at +0.08 eV from the Fermi level, so with 0.1 eV of smearing electrons enter that band and hold the Fermi level there; the electron barrier uses HSE06's edge with its spin–orbit shift, which lies at +0.15 eV from that one", "some of the sheet's atoms lie about a bond's length from the contact's, so mixed states may lie in its gap"]}, "run_times": ["starting structure from the learned potential PET-MAD, 2 runs (120 to 141 atoms): 112 to 126 s each on 16 vCPUs (AMD EPYC).", "r²SCAN+rVV10 relaxation in our DFT code, 2 runs (120 to 141 atoms): 344 to 541 s each on 60 vCPUs (AMD EPYC).", "r²SCAN+rVV10 single point in our DFT code, 2 runs (120 to 141 atoms): 138 to 170 s each on 60 vCPUs (AMD EPYC).", "r²SCAN+rVV10 single points on the whole and its two parts in our DFT code, 2 runs (120 to 141 atoms): 143 to 312 s each on 60 vCPUs (AMD EPYC, Intel Xeon)."]}